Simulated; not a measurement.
{"formula": "NdScO3", "space_group": "Pnma", "property": "relaxed structure and ground state", "method": {"name": "vdW-DF3-opt2", "program": "VASP 6.6.1", "in_general": "The crystal is relaxed with density functional theory in VASP, a plane-wave PAW code, using vdW-DF3-opt2, a nonlocal van der Waals functional, with spin. DFT starts from a learned potential's guess (PET-MAD or PET-OMat) where that lies near the starting structure, and from the starting structure too where the guess goes far. A few collinear magnetic orders are tried wherever a moment survives, and the relaxation keeps the starting symmetry unless such an order lowers it. All this is at 0 K, for perfectly ordered crystals, without zero-point energy, spin–orbit coupling or a Hubbard U. VASP gives the energies, forces and stresses, and our own optimiser moves the atoms and the cell, with the stress corrected for the finite cutoff.", "caveats": ["Holding 4f in the core can leave false steps in formation energy against La and Lu, which keep it in the valence. We haven't measured them in vdW-DF3-opt2. A frozen 4f shell overstates the lanthanides' contraction. In our r²SCAN tests against measured cells, insulators' volumes were typically 2% too large with Pr or Nd and 1 to 2% too small with Dy to Tm, against 0.5% too large with Y, La or Lu.", "Our PAW files hold the 4f electrons of Nd in the core, as those of a trivalent ion, so its 4f moments and levels are left out unless a method treats that shell by name."]}, "notes": ["Nd is calculated as trivalent, with its 4f electrons held in the core, so their moment and levels are left out.", "Holding 4f in the core can leave false steps in formation energy against La and Lu, which keep it in the valence. We haven't measured them in vdW-DF3-opt2. A frozen 4f shell overstates the lanthanides' contraction. In our r²SCAN tests against measured cells, insulators' volumes were typically 2% too large with Pr or Nd and 1 to 2% too small with Dy to Tm, against 0.5% too large with Y, La or Lu."], "values": {"volume_Å3_per_atom": 12.91, "density_g_per_cm3": 6.1, "formation_energy_eV_per_atom": -3.726, "band_gap_eV": 4.35, "least_direct_gap_eV": 4.35, "magnetic_order_without_4f_moments": "none"}, "structure": {"cell": {"a": 5.795, "b": 7.999, "c": 5.568}, "sites": [["Nd", "4c", 0.0571, 0.25, 0.4845], ["Sc", "4a", 0, 0, 0], ["O", "4c", 0.4604, 0.25, 0.6083], ["O", "8d", 0.1999, 0.5571, 0.6984]], "relaxed_in": "vdW-DF3-opt2", "starting_structure": "a measured one from the Crystallography Open Database", "before_relaxation": {"space_group": "Pnma", "cell": {"a": 5.777, "b": 8.007, "c": 5.581}, "sites": [["Nd", "4c", 0.0526, 0.25, 0.4872], ["Sc", "4a", 0, 0, 0], ["O", "4c", 0.4573, 0.25, 0.6056], ["O", "8d", 0.1961, 0.5573, 0.6983]]}}, "measured": ["Measured at an unlisted temperature: a = 5.777 Å, b = 8.007 Å and c = 5.581 Å (Liferovich and Mitchell, Journal of Solid State Chemistry 177, 2188, 2004; COD 1532827). The relaxed volume is the same. In the measured cell, the relaxed fractional coordinates put every atom within 0.03 Å of its measured place."], "notes_on_the_results": {"notes": ["Relaxed NdScO₃: space group Pnma, 20 atoms in the primitive cell, 12.91 Å³ per atom, 6.10 g/cm³", "Neighbours: Nd has 8 O at 2.34 to 2.85 Å [1 more O at 3.35 Å]. Sc has 6 O (2 at 2.09, 2 at 2.10 and 2 at 2.11 Å) [ScO₆ octahedron]. O1 has 2 Sc at 2.10 Å (144° apart) and 2 Nd at 2.34 and 2.44 Å. O2 has 2 Sc at 2.09 and 2.11 Å (146° apart) and 3 Nd (1 at 2.37, 1 at 2.63 and 1 at 2.85 Å). The shortest Nd–Sc distance is 3.25 Å, Nd–Nd 3.90 Å and Sc–Sc 4.00 Å.", "Formation energy: −3.726 eV per atom, from double hcp Nd (space group P6_3/mmc), hcp Sc (space group P6_3/mmc) and O₂ molecules.", "Magnetism: no moments survive from a start with parallel spins. Nd's 4f moment is left out, since its 4f electrons are held in the core.", "Band gap (vdW-DF3-opt2): 4.35 eV, direct, at Γ."]}, "run_times": {"this_calculation": ["The learned potential PET-OMat, first guess at the structure, which DFT may not use (20 atoms): 8 s on 4 vCPUs (AMD EPYC).", "VASP, vdW-DF3-opt2 single point, 2 runs (20 atoms): 77 s (24 k-points, spin-polarised, light settings) and 4.2 min (90 k-points) on 32 vCPUs.", "The learned potential PET-OMat, finite-difference Hessian to precondition DFT's relaxation (20 atoms): 12 s on 4 vCPUs (AMD EPYC).", "VASP, vdW-DF3-opt2 relaxation (20 atoms, 24 k-points, 3 steps): 2.9 min on 32 vCPUs (AMD EPYC).", "VASP, vdW-DF3-opt2 single point with band energies (20 atoms, 36 k-points, bands at 76 k-points): 6.0 min on 32 vCPUs (Intel Xeon).", "Together these used 7.7 vCPU-hours."]}}